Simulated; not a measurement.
{"formula": "K2OsBr6", "space_group": "I4/mmm", "property": "band gap and magnetic moments under pressure", "method": {"name": "r²SCAN+rVV10, from cells of slightly less and more volume with the shape and atoms relaxed, at 0 K", "program": "dft", "known_error": "In our tests of r²SCAN on nine mostly stiff crystals without moments, the gap's dE/d ln V was on average 1.0 eV from the measured one and its dE/dP 7 meV per GPa, though a soft crystal's error per GPa can be many times that, and those tests say nothing of a magnet's slopes."}, "notes": ["The remaining notes are on the crystal's structure and ground state.", "The ground state's two gaps alone don't show whether spin–orbit coupling has inverted the bands.", "Without a U, the gap in r²SCAN+rVV10 of a compound with moments on an open d shell can be several times too narrow.", "With spin–orbit coupling a gap in r²SCAN+rVV10 is usually too narrow, unless the bands are inverted, so it needn't be nearer the real one than the gap without.", "The magnetic orders were compared without spin–orbit coupling, which is strong on Os, and can change which is lowest.", "r²SCAN+rVV10 can choose the wrong magnetic order, or give one to a crystal that really has none."], "caution": "Some of these results are doubtful; see the notes after them.", "structure": {"cell": {"a": 7.466, "c": 9.604}, "sites": [["K", "4d", 0, 0.5, 0.25], ["Os", "2a", 0, 0, 0], ["Br", "4e", 0, 0, 0.2553], ["Br", "8h", 0.2373, 0.2373, 0]], "relaxed_in": "r²SCAN+rVV10", "starting_structure": "a measured one from the Crystallography Open Database"}, "values": {"gap_slope_with_pressure_meV_per_GPa": -47.7, "gap_slope_with_log_volume_eV": 0.93, "least_direct_gap_slope_with_log_volume_eV": 0.51, "log_moment_slope_with_log_volume": 0.3, "hydrostatic_bulk_modulus_GPa": 19.5}, "ground_state": {"method": "r²SCAN+rVV10", "program": "dft", "energy_above_hull_meV_per_atom": 5, "band_gap_eV": 0.3, "band_gap_with_spin_orbit_eV": 0.05, "magnetic_order": "antiferromagnetic", "kind_of_order_is_decided_in_this_method": false}, "notes_on_the_results": {"notes": ["With 1% less and more volume (steps of 0.01 in ln V), and the shape and atoms relaxed, in the same magnetic order, the pressure changes by +0.20 and −0.19 GPa, which is a bulk modulus of 19.5 GPa. Each 1% of volume changes a by 0.33% and c by 0.35%.", "The r²SCAN+rVV10 gap changes by −9 meV when squeezed and by +9 meV when stretched, so dE/d ln V is 0.93 eV and dE/dP is −47.7 meV per GPa.", "The least direct gap changes by −5 meV when squeezed and by +5 meV when stretched, so its dE/d ln V is 0.51 eV and its dE/dP is −26.2 meV per GPa.", "The integral of the spin density's size, which is 0.23 μB per atom, changes by −0.30% when squeezed and by +0.29% when stretched, so d ln m/d ln V is 0.30.", "Its elastic constants didn't settle whether the structure is mechanically stable, and these results are for it with its symmetry kept.", "A slope of under 1 eV in the volume is within the method's error, so even its sign is unsure.", "Spin–orbit coupling more than halves the gap in r²SCAN+rVV10, so these values, which leave it out, may be far off.", "The remaining notes are on the crystal's structure and ground state.", "The crystal's relaxation began in space group Fm-3m with 9 atoms in the primitive cell, and didn't keep that symmetry.", "The crystal lies 5 meV per atom above another structure of this formula, one from our own calculations in space group P2_1/c.", "The magnetic order is undecided, since the states that were compared may fill their orbitals differently.", "Against the structure on which the magnetic orders were first compared, the lowest one's relaxation strains the crystal by up to 6.0% and shifts atoms by up to 0.12 Å.", "By the formula's charges, its Os has four 5d electrons, and in an octahedron spin–orbit coupling usually leaves such an ion with no moment (J = 0). So the real crystal may well have no moments on Os, and no order of them. In our tests K₂OsBr₆ and Ba₂YIrO₆ kept their moments even with the coupling, though both are really non-magnetic (Warzanowski et al., doi:10.1103/PhysRevB.108.125120, 2023; and Hammerath et al., arXiv:1707.06027, 2017)."]}, "run_times": {"this_property": ["r²SCAN+rVV10 relaxation in a fixed cell, 5 runs (18 atoms, 72 k-points, spin-polarised): from 12 s (1 step) to 19 s (3 steps) on 16 vCPUs (AMD EPYC), summing to 78 s.", "r²SCAN+rVV10 single point with band energies, 2 runs (18 atoms, 72 k-points, bands at 47 k-points, spin-polarised): 22 to 25 s each on 16 vCPUs (AMD EPYC).", "Together these used 33 vCPU-minutes."]}}